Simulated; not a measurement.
{"formula": "SrMn2(P2O7)2", "space_group": "P-1", "property": "magnetic ground state among collinear orders", "method": {"name": "r²SCAN+U (U = 1.7 eV on Mn)", "program": "dft", "known_error": "On oxides and halides with a U in our tests, it told rightly whether a magnet has a net moment or is an antiferromagnet in 158 of 184, missed measured ordered moments by 0.3 μB on average, and gave an order to 10 of 11 that really have none."}, "notes": ["The moments are spins alone, and a site's is that within a sphere whose radius is about 0.4 of its atom's shortest bond.", "A label such as Mn1 counts that element's sites, in the structure's order.", "In our tests on oxides, the gap in r²SCAN with a U missed measured ones by 0.5 eV on average, and was about as often too wide as too narrow."], "caution": "Some of these results are doubtful; see the notes after them.", "structure": {"cell": {"a": 4.778, "b": 7.194, "c": 7.952, "alpha": 87.02, "beta": 85.25, "gamma": 71.01}, "sites": [["Sr", "1a", 0, 0, 0], ["Mn", "1b", 0, 0, 0.5], ["Mn", "1e", 0.5, 0.5, 0], ["P", "2i", 0.0285, 0.3776, 0.241], ["P", "2i", 0.3933, 0.2249, 0.7042], ["O", "2i", 0.0975, 0.1877, 0.342], ["O", "2i", 0.1162, 0.6459, 0.9195], ["O", "2i", 0.1875, 0.1025, 0.7122], ["O", "2i", 0.2005, 0.4503, 0.6556], ["O", "2i", 0.3116, 0.428, 0.1991], ["O", "2i", 0.3731, 0.8161, 0.4424], ["O", "2i", 0.4882, 0.7757, 0.1228]], "relaxed_in": "r²SCAN+U (U = 1.7 eV on Mn)", "starting_structure": "a guess, made by putting other elements into another crystal's structure, and relaxing or resizing it with learned potentials"}, "values": {"magnetic_order": "antiferromagnetic", "kind_of_order_is_decided_in_this_method": true, "net_moment_μB_per_formula_unit": 0.0, "site_moments_μB": {"Mn1": [3.3, -3.3], "Mn2": [3.32, -3.32], "O7": [0.03, -0.03]}, "list_of_orders": [{"order": "the ground state's order (spins opposed in none of the Mn1–Mn1 pairs at 4.78 Å, all of the Mn1–Mn2 pairs at 5.36 Å, none at 5.38 Å and all of the Mn1–Mn1 pairs at 7.19 Å)", "energy_meV_per_magnetic_atom": -2.2}, {"order": "parallel spins", "energy_meV_per_magnetic_atom": 0}, {"order": "spins opposed in all of the Mn1–Mn1 pairs at 4.78 Å, none of the Mn1–Mn2 pairs at 5.36 Å, all at 5.38 Å and none of the Mn1–Mn1 pairs at 7.19 Å", "energy_meV_per_magnetic_atom": 0.3}]}, "ground_state": {"method": "r²SCAN+U", "program": "dft", "energy_above_hull_meV_per_atom": 0}, "notes_on_the_results": {"notes": ["By their coarse meshes of k-points, the list's energies can be several meV off.", "Spins are parallel out to 4.78 Å, and opposed in all of the Mn1–Mn2 pairs at 5.36 Å and in none at 5.38 Å. The spins form alternating (011) layers, 5.2 Å apart.", "This is the lowest state found from 12 collinear starts. The list's distances and energies, per Mn, are from rougher runs with fewer k-points, on the structure relaxed from parallel spins. With the full k-points, and relaxed only where that promised a gain, this state lies 2.2 meV per Mn below parallel spins. The list leaves out further states, from +0.9 up.", "The electrons with a U may settle in several states, and this is the lowest that a search found in this cell."]}}